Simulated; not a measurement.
{"formula": "Cu3POSe3", "space_group": "Cm", "property": "point defect", "of": {"defect": "O vacancy"}, "method": {"name": "HSE06 supercell at one k-point, with the atoms held where r²SCAN left them after a search in PBEsol, and corrected for its size", "program": "VASP 6.6.1, with our DFT code for the band gap and the permittivities, and pydefect 0.10.1 for the correction", "known_error": "Seven anion vacancies' levels were 0.5 eV from measured ones on average."}, "notes": ["Charges from +2 to 0 were calculated, in a supercell of 48 atoms whose images lie 9.9 Å apart. There, at one mean-value k-point, away from Γ, VASP relaxed four defect structures with PBEsol, and then, with r²SCAN, the best at each charge that the defect held. A relaxation stops, often at its first step in the second functional, once it is predicted to gain under 4 meV more in the first or 8 meV in the second, and that gain is counted. One that runs out of steps may have up to 50 meV left. The size correction (after Kumagai and Oba) uses a static permittivity of 9.6 to 15.2 by axis.", "VASP then ran HSE06 on one of the defect's structures and on the perfect cell, with the atoms held. Those are the states that were stable in r²SCAN or might become so, and the hybrid hasn't tested any other charge. The valence-band top is the perfect cell's highest level, moved by r²SCAN's step from its k-point to the true top, and the gap of 1.3 eV is HSE06's by our DFT code.", "The remaining notes are on the crystal's structure and ground state.", "r²SCAN binds monovalent Cu in oxides too weakly against divalent Cu and the metal, by about 0.1 eV for each Cu atom in our test against measurement. So it makes Cu₂O unstable against CuO and Cu, though the real one is stable.", "r²SCAN puts Cu's and Ag's filled d levels too high, so such a compound's gap is typically 0.6 to 1.1 eV too narrow, and can close."], "caution": "Some of these results are doubtful; see the notes after them.", "values": {"host_band_gap_eV": 1.27, "stable_charges": [0], "further_charges_may_be_stable": true, "transition_levels": []}, "structure": {"cell": {"a": 8.215, "b": 7.454, "c": 6.353, "beta": 129.07}, "sites": [["Cu", "2a", 0, 0, 0], ["Cu", "4b", 0.1694, 0.282, 0.5932], ["P", "2a", 0.6441, 0, 0.1264], ["O", "2a", 0.5835, 0, 0.31], ["Se", "2a", 0.9981, 0, 0.364], ["Se", "4b", 0.0346, 0.264, 0.8372]], "relaxed_in": "r²SCAN", "starting_structure": "a calculated one from the Open Quantum Materials Database"}, "ground_state": {"method": "r²SCAN", "program": "our DFT code", "energy_above_hull_meV_per_atom": 122, "magnetic_order": "none"}, "notes_on_the_results": {"notes": ["The defect is neutral at every Fermi level, with no level found in the gap. No positive state was found to be stable in the gap. No negative state was found to be stable in the gap.", "Counting from the valence-band top, the study from r²SCAN's energies, in the same gap, has no level in the gap.", "At a charge of 0, its nearest P (at first 1.53 Å away) moves about 0.2 Å inwards.", "No run was made at a negative charge, since the search stops where PBEsol shows no level of the defect's own for more electrons, so such a state isn't ruled out."]}, "run_times": {"this_property": ["Our DFT code, r²SCAN single point (8 atoms, 60 k-points): 7 s on 4 vCPUs (Intel Xeon 6975P-C).", "Our DFT code, HSE06 single point with band energies (8 atoms, 5×5×5 k-mesh, bands at 2 k-points): 2.2 min on 16 vCPUs (AMD EPYC).", "Our DFT code, r²SCAN single point with band energies (8 atoms, 128 k-points, bands at 4 k-points): 18 s on 4 vCPUs (Intel Xeon 6975P-C).", "Our DFT code, r²SCAN DFPT Γ-point phonons, permittivity and Born charges with their ground state (8 atoms, 252 k-points, further k-points of its own for the field's response): 2.5 min on 16 vCPUs (AMD EPYC).", "pydefect, finite-size charge corrections, 3 runs: 2 s each on 4 vCPUs, summing to 6 s.", "Its runs, timed or not, include those on the perfect crystal, and the semilocal search for the defect's structures."]}}